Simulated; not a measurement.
{"molecule": "Si(OH)2", "what": "How dihydroxosilicon ionises, takes up an electron and breaks into ions, in the gas", "formula": "H2O2Si", "ligands": {"OH": "hydroxo"}, "about": "Each species is calculated as one molecule in vacuum, in its lowest form found. Molecules are chosen to fill series, and some have never been made.", "series": ["The ions of M(OH)2, in the gas", "The ions of Si(OH)X, in the gas", "The ions of SiX2, in the gas", "The ions of SiHₙ(OH)2, in the gas", "The ions of SiH₂₋ₙ(OH)ₙ, in the gas", "The ions of SiMeₙ(OH)2, in the gas", "The ions of SiMe₂₋ₙ(OH)ₙ, in the gas", "The ions of SiFₙ(OH)2, in the gas", "The ions of SiF₂₋ₙ(OH)ₙ, in the gas", "The ions of SiClₙ(OH)2, in the gas", "The ions of SiCl₂₋ₙ(OH)ₙ, in the gas", "The ions of Si(NMe2)₂₋ₙ(OH)ₙ, in the gas", "The ions of Si(OH)ₙ, in the gas", "The ions of Si(OH)2(OMe)ₙ, in the gas", "The ions of Si(OH)₂₋ₙ(OMe)ₙ, in the gas", "The ions of Si(OH)2(OEt)ₙ, in the gas", "The ions of Si(OH)₂₋ₙ(OEt)ₙ, in the gas", "The ions of Si(OH)₂₋ₙ(OtBu)ₙ, in the gas", "Ions by the loss of OH from M(OH)2, in the gas", "Ions by the loss of OH from Si(OH)X, in the gas", "Ions by the loss of X from Si(OH)X, in the gas", "Ions by the loss of X from SiX2, in the gas", "Ions by the loss of OH from SiHₙ(OH)2, in the gas", "Ions by the loss of OH from SiMeₙ(OH)2, in the gas", "Ions by the loss of OH from SiFₙ(OH)2, in the gas", "Ions by the loss of OH from SiClₙ(OH)2, in the gas", "Ions by the loss of OH from Si(OH)ₙ, in the gas", "Ions by the loss of OH from Si(OH)2(OMe)ₙ, in the gas", "Ions by the loss of OH from Si(OH)2(OEt)ₙ, in the gas"], "method": {"program": "PySCF 2.15.1, with density fitting. Our own code converges most of its orbitals, by direct minimisation, moves the atoms, and does some of its sums in a faster order.", "structures": "Relaxed in ωB97X-D3(BJ) and def2-TZVP (def2-SVP on C and H past 12 atoms), with core potentials beyond Kr, and with diffuse s and p functions for an anion. Differences of its forces gave the harmonic vibrations. Hirshfeld's charges and spins rest on spherical, spin-restricted Hartree–Fock atoms in their ground configurations, with fractional fillings.", "search": "A neutral's shapes, conformers and spins were searched with the learned potential OrbMol-v2, and then with DFT. Each ion was relaxed in its likely spins, first in def2-SVP, from the neutral's structure, from forms that the potential proposed and, with up to 8 atoms, from stretched and bent ones. It's the lowest form that any start reached, even if its bonds changed. Other isomers weren't searched for, and may lie lower.", "energies": "Differences of single points on those structures, with all electrons and scalar relativity (X2C), in x2c-TZVPPall with diffuse s, p and d functions (on H, x2c-TZVPall with a diffuse s). Each electronic state is the lowest found in ωB97X-D3(BJ), and the other methods start from it. Open shells are unrestricted, and so is a singlet where that was found to lower it. The main method is ωB97M-V, whose VV10 term is added after convergence, and B2GP-PLYP is a double hybrid. Each species has the spin that is lowest in ωB97M-V, unless all three other functionals put another lower. PBE0, and r²SCAN more so, tend to spread a hole or an extra electron too widely, which makes such ions too stable. An anion counts only if it holds its electron, in ωB97M-V and at its own structure, since the energy of one that doesn't depends on the basis.", "CCSD(T)": "On BHandHLYP's determinant of the same state, in x2c-QZVPPall with diffuse s to f functions (on H, x2c-TZVPPall with diffuse s and p). The empty orbitals are cut to the natural ones with fillings over about 10⁻⁴, and MP2 adds the rest. The valence is correlated, with the outer core of groups 1 to 12 and the filled d shell of groups 13 and 14. It isn't extrapolated to a complete basis.", "shared_terms": "Every method's value includes the same spin–orbit shift, from two-component X2C with Boettger's screening, in a split-valence basis, with 30% exact and 70% non-collinear Slater exchange, whose spin part is scaled where a transition metal's spin would otherwise change. In tests that scaling itself lowered a state by up to 0.14 eV (2% of an ionisation energy), and which states had it isn't recorded. The shift can also miss much of a degenerate level's lowering, which matters most in small radicals of heavy metals. Adiabatic values and thresholds are for 0 K, with the same unscaled zero-point energies. Vertical ones have none. An affinity is positive where the anion lies below the neutral.", "neutrals_whose_search_was_refined_in_PBE0-D3(BJ)_in_dft": ["Si(OH)2", "Si(OH)", "OH"]}, "checks_against_measurements": ["On 58 measured vertical ionisation energies of main-group molecules (all closed-shell, and mostly halides, hydrides and organics), ωB97M-V is off by a mean of 0.14 eV (1.3%), which passes the limit of 3% that was set beforehand, as do its trends. It had no case like this one, so this counts as unchecked.", "On 34 measured adiabatic ionisation energies of main-group molecules (mostly small hydrides, halides and alkyls, and none of Ga, In, Sn or Zn), ωB97M-V is off by a mean of 0.16 eV (1.6%), which passes the limit of 3% that was set beforehand, as do its trends. It had no case like this one, so this counts as unchecked.", "On 16 measured thresholds of dissociative ionisation (of halomethanes, three hydrides and three carbonyls), ωB97M-V is off by a mean of 0.25 eV (2.1%), which passes the limit of 3% that was set beforehand, as do its trends. It had no case like this one, so this counts as unchecked.", "Vertical affinities and the other thresholds have no check of their own."], "check_of_the_search": "120 of these molecules, of up to 25 atoms, were drawn at random and calculated again from other starts, with twice the search. Of 63 main-group ones, 59 kept their ionisation energies and adiabatic affinity within 0.05 eV (about 0.5% of an ionisation energy), and in 1 a value changed by over 0.2 eV or only one search found the ion. Of 57 with a transition metal, 54 kept their ionisation energies and adiabatic affinity within 0.05 eV (about 0.5% of an ionisation energy), and in none a value changed by over 0.2 eV or only one search found the ion.", "check_in_a_second_code": "Psi4 1.11 repeated ωB97M-V's single points for 56 small molecules drawn at random, from its own first guess and with no search for the electronic state. Of 99 adiabatic ionisation energies and affinities, 88 agree within 0.02 eV (about 0.2% of an ionisation energy, or 1% of an affinity), and 9 differ by over 0.1 eV. In 8 of those Psi4's total energies are the higher, as they would be if it stopped in a higher state. The median difference is 0.3 meV. ", "ionisation": {"vertical_ionisation_energy": {"eV": {"ωB97M-V": 9.74, "PBE0-D3(BJ)": 9.58, "r²SCAN-D4": 9.42, "B2GP-PLYP-D3(BJ)": 9.63, "CCSD(T)": 9.77}, "agreement": "They agree on its sign, and span 0.35 eV (4% of ωB97M-V's).", "of_which_eV": {"spin–orbit": 0.0}}, "adiabatic_ionisation_energy": {"eV": {"ωB97M-V": 9.12, "PBE0-D3(BJ)": 8.94, "r²SCAN-D4": 8.79, "B2GP-PLYP-D3(BJ)": 8.99, "CCSD(T)": 9.14}, "agreement": "They agree on its sign, and span 0.35 eV (4% of ωB97M-V's).", "of_which_eV": {"zero-point": -0.02, "spin–orbit": 0.0}}, "the_ion's_relaxation_from_the_neutral's_structure_in_ωB97M-V_eV": -0.6, "the_orbital_that_is_emptied_in_ωB97M-V": {"percent_on": {"Si 3s": 45, "Si 3p": 26, "O 2p": 21}, "rms_radius_Å": 1.6, "without_that_electron_it_is_a": "doublet"}}, "attachment": {"notes": ["At the neutral's structure, Si(OH)2⁻ isn't bound in these calculations, so no vertical affinity is given.", "The lowest form found of Si(OH)2⁻ doesn't hold its electron in ωB97M-V."]}, "breaking": {"a_threshold_is": "The least energy that an electron has to bring, for two parts at rest in their lowest forms. An ion can appear later than that, since no barrier or rate of breaking is calculated, and attachment happens only at the molecule's resonances, which aren't calculated either. A negative threshold means that the step gives out energy. To break a bond into neutrals or an ion pair, an electron usually has to excite the molecule first, which can take several eV more than the energy given. Only the breaks that are listed were calculated, and another, such as one within a ligand or the loss of H2 or HX, may need less.", "breaks": [{"parts": [{"species": "Si(OH)", "name": "hydroxosilicon", "spins": {"Si(OH)": "doublet", "Si(OH)⁺": "singlet", "Si(OH)⁻": "triplet"}, "in_ωB97M-V_eV": {"adiabatic ionisation energy": 6.42, "adiabatic electron affinity": 0.31}}, {"species": "OH", "name": "hydroxyl radical", "spins": {"OH": "doublet", "OH⁺": "triplet", "OH⁻": "singlet"}, "in_ωB97M-V_eV": {"adiabatic ionisation energy": 12.98, "adiabatic electron affinity": 1.7}}], "thresholds": [{"bond dissociation energy at 0 K": "Si(OH)2 → Si(OH) + OH", "eV": {"ωB97M-V": 5.42, "PBE0-D3(BJ)": 5.18, "r²SCAN-D4": 5.21, "B2GP-PLYP-D3(BJ)": 5.32, "CCSD(T)": 5.37}, "agreement": "They agree on its sign, and span 0.24 eV (4% of ωB97M-V's).", "of_which_eV": {"zero-point": -0.2, "spin–orbit": 0.0}}, {"dissociative ionisation": "e⁻ + Si(OH)2 → Si(OH)⁺ + OH + 2 e⁻", "eV": {"ωB97M-V": 11.84, "PBE0-D3(BJ)": 11.95, "r²SCAN-D4": 12.02, "B2GP-PLYP-D3(BJ)": 11.9, "CCSD(T)": 12.0}, "agreement": "They agree on its sign, and span 0.18 eV (2% of ωB97M-V's).", "of_which_eV": {"zero-point": -0.18, "spin–orbit": 0.0}, "dissociation_energy_of_Si(OH)2⁺_into_these_in_ωB97M-V_eV": 2.72}, {"dissociative ionisation": "e⁻ + Si(OH)2 → Si(OH) + OH⁺ + 2 e⁻", "eV": {"ωB97M-V": 18.39, "PBE0-D3(BJ)": 18.13, "r²SCAN-D4": 18.2, "B2GP-PLYP-D3(BJ)": 18.25, "CCSD(T)": 18.3}, "agreement": "They agree on its sign, and span 0.26 eV (1% of ωB97M-V's).", "of_which_eV": {"zero-point": -0.24, "spin–orbit": 0.0}, "dissociation_energy_of_Si(OH)2⁺_into_these_in_ωB97M-V_eV": 9.27}, {"dissociative attachment": "e⁻ + Si(OH)2 → Si(OH)⁻ + OH", "eV": {"ωB97M-V": 5.1, "PBE0-D3(BJ)": 4.67, "r²SCAN-D4": 4.63, "B2GP-PLYP-D3(BJ)": 4.98, "CCSD(T)": 4.96}, "agreement": "They agree on its sign, and span 0.47 eV (9% of ωB97M-V's).", "of_which_eV": {"zero-point": -0.21, "spin–orbit": 0.0}}, {"dissociative attachment": "e⁻ + Si(OH)2 → Si(OH) + OH⁻", "eV": {"ωB97M-V": 3.71, "PBE0-D3(BJ)": 3.6, "r²SCAN-D4": 3.6, "B2GP-PLYP-D3(BJ)": 3.58, "CCSD(T)": 3.6}, "agreement": "They agree on its sign, and span 0.13 eV (4% of ωB97M-V's).", "of_which_eV": {"zero-point": -0.19, "spin–orbit": 0.0}}, {"ion pair": "e⁻ + Si(OH)2 → Si(OH)⁺ + OH⁻ + e⁻", "eV": {"ωB97M-V": 10.14, "PBE0-D3(BJ)": 10.37, "r²SCAN-D4": 10.41, "B2GP-PLYP-D3(BJ)": 10.17, "CCSD(T)": 10.23}, "agreement": "They agree on its sign, and span 0.27 eV (3% of ωB97M-V's).", "of_which_eV": {"zero-point": -0.18, "spin–orbit": 0.0}}]}], "notes": ["In ωB97M-V the lowest dissociative ionisation here is e⁻ + Si(OH)2 → Si(OH)⁺ + OH + 2 e⁻, at 11.84 eV. It's the lowest in the other methods too.", "In ωB97M-V the lowest dissociative attachment here is e⁻ + Si(OH)2 → Si(OH) + OH⁻, at 3.71 eV. It's the lowest in the other methods too."]}, "structures": [{"species": "Si(OH)2", "spin": "singlet", "in_ωB97X-D3(BJ)": {"parts": [{"part": "Si", "count": 1, "Hirshfeld_charge_e": 0.29}, {"part": "OH", "count": 1, "distances_Å": {"Si–O": 1.666}, "Hirshfeld_charge_e": -0.15}, {"part": "OH", "count": 1, "distances_Å": {"Si–O": 1.646}, "Hirshfeld_charge_e": -0.14}], "angles_degrees": {"O–Si–O": [99]}, "zero_point_energy_eV": 0.771, "harmonic_wavenumbers_cm⁻¹": "331 458 519 793 807 860 917 3852 3901", "atoms_Å": "Si 0.000 0.000 0.000; O 1.497 0.304 -0.664; H 1.738 1.230 -0.759; O 0.020 -1.645 -0.036; H 0.806 -2.075 -0.393"}}, {"species": "Si(OH)2⁺", "spin": "doublet", "⟨S²⟩_in_ωB97M-V": 0.75, "starts_relaxed": {"by the learned potential": 22, "by DFT": 5}, "in_ωB97X-D3(BJ)": {"parts": [{"part": "Si", "count": 1, "Hirshfeld_charge_e": 0.88, "Hirshfeld_spin": 0.74}, {"part": "OH", "count": 2, "distances_Å": {"Si–O": 1.576}, "Hirshfeld_charge_e": 0.06, "Hirshfeld_spin": 0.13}], "angles_degrees": {"O–Si–O": [115]}, "zero_point_energy_eV": 0.753, "harmonic_wavenumbers_cm⁻¹": "310 344 433 610 687 958 1138 3826 3834", "atoms_Å": "Si 0.000 0.000 0.000; O 1.546 -0.183 -0.241; H 2.129 -0.888 0.073; O -0.621 1.284 -0.670; H -1.537 1.592 -0.656"}}], "run_times": ["ωB97X-D3(BJ) relaxations of a neutral species, with its vibrations, and its single points in four functionals and with spin–orbit coupling, and its ions at that structure, its Hartree–Fock orbitals and its dipole in small fields, in PySCF, 3 runs (2 to 5 atoms): 21 to 71 s each on 4 vCPUs (AMD EPYC).", "CCSD(T) in a quadruple-zeta basis, in PySCF, 8 runs (2 to 5 atoms): 8 to 42 s each on 4 vCPUs (AMD EPYC).", "search over the ions' shapes, conformers and spins, with the learned potential OrbMol-v2, 2 runs (3 to 5 atoms): 19 to 35 s each on 4 vCPUs (AMD EPYC).", "ωB97X-D3(BJ) relaxations of a cation, with its vibrations, and its single points in four functionals and with spin–orbit coupling, in PySCF, 3 runs (2 to 5 atoms): 16 to 152 s each on 4 vCPUs (AMD EPYC).", "ωB97X-D3(BJ) relaxations of an anion, in PySCF (5 atoms): 158 s on 4 vCPUs (AMD EPYC).", "ωB97X-D3(BJ) relaxations of an anion, with its vibrations, and its single points in four functionals and with spin–orbit coupling, in PySCF, 2 runs (2 to 3 atoms): 16 to 80 s each on 4 vCPUs (AMD EPYC).", "a repeat of a neutral's Hartree–Fock orbitals, in PySCF (5 atoms): 8 s on 16 vCPUs (Intel Xeon)."]}